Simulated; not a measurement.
{"formula": "Ba3VO5", "space_group": "I4/mcm", "property": "surface energy and band edges", "of": {"face": "(1 1 0)", "terminations": ["Ba, with Ba2O2 at 0.72 Å beneath it as cut", "2 O, with Ba2V2O4 at 1.40 Å beneath it as cut"]}, "method": {"name": "r²SCAN+U (U = 1 eV on V) on a slab, with HSE06 for the band edges that are marked so", "program": "dft", "known_error": "Magnets with a gap are untested, and on ten faces of other crystals ionisation energies were on average 0.8 eV too low in r²SCAN and 0.4 eV off in HSE06, and up to 1.7 and 1.1 too low. No slab in those tests had a U."}, "notes": ["Those differ slightly, which adds to the error of any difference between the runs, and can by itself fail a check.", "The slab was started in the crystal's magnetic order, and no other was tried at the face.", "The band edges are the crystal's own, and leave out the face's states in the gap, which either side may hold.", "The moments are sizes, for each element's outermost atoms, however deep those lie. Each is within a sphere whose radius is about 0.4 of its atom's shortest bond, so a change in that bond at the face changes the value by that alone.", "The cut breaks 26.2 Ba–O (2.65 to 3.04 Å) bonds per nm², for the two new faces together.", "The slab's two sides differ, so its energy and stress are their means, and any pair of numbers is in the order of the terminations.", "The slab is bare and stoichiometric. A learned potential (PET-OMat) chose its cut and starting positions, from which r²SCAN+U relaxed it, with its middle held. A reconstruction may have been missed.", "The remaining notes are on the crystal's structure and ground state.", "r²SCAN+U can choose the wrong magnetic order, or give one to a crystal that really has none.", "A U can give moments to a compound with one d electron that really has none, as it does the metal SrVO₃, and VO₂, whose ions really pair."], "caution": "Some of these results are doubtful; see the notes after them.", "structure": {"cell": {"a": 7.269, "c": 11.891}, "sites": [["Ba", "4a", 0, 0, 0.25], ["Ba", "8h", 0.1796, 0.6796, 0], ["V", "4b", 0, 0.5, 0.25], ["O", "4c", 0, 0, 0], ["O", "16l", 0.1358, 0.6358, 0.344]], "relaxed_in": "r²SCAN+U (U = 1 eV on V)", "starting_structure": "a calculated one from the Materials Project", "slab": {"atoms": 54, "thickness_A": 15.4, "surface_cell": {"a": 7.86, "b": 7.86, "gamma": 98.3}}}, "values": {"mean_surface_energy_J_per_m2": 0.7, "ionisation_energy_eV": [3.45, 3.48], "electron_affinity_eV": [2.42, 2.45], "ionisation_energy_hse06_eV": [4.72, 4.42], "electron_affinity_hse06_eV": [2.18, 1.88], "filled_surface_states_above_valence_top_eV": 0.6, "mean_tensile_surface_stress_averaged_over_directions_N_per_m": 0.7, "outer_atoms_move_out_from_slab_middle_A": [{"Ba": 0.04}, {"O": -0.22}], "moment_within_spheres_of_topmost_atoms_μB": [{"V": 0.72}, {"V": 0.0}], "their_moment_within_spheres_in_the_crystal_μB": [{"V": 0.71}, {"V": 0.71}]}, "ground_state": {"method": "r²SCAN+U", "program": "dft", "energy_above_hull_meV_per_atom": 0, "magnetic_order": "antiferromagnetic", "kind_of_order_is_decided_in_this_method": false}, "notes_on_the_results": {"notes": ["The slab has a gap of at most 0.3 eV. That may be because its faces have states of their own or charge passes between them, but also because its d or f electrons have filled other orbitals than in the crystal, so all its values are doubtful.", "In HSE06 the crystal and the slab may have their open shells in different states, so its band edges are less sure.", "In the slab's middle, the orbitals that have a U started from the crystal's own filling. Near its faces they went on from a thinner slab's, which had started from that too. The free atoms were slightly shaken. Some or all of the outer V ions ended in another filling than the crystal's. The outer ions' other fillings weren't searched, and one may lie lower.", "The remaining notes are on the crystal's structure and ground state.", "The magnetic order is undecided, since the lowest states are too close to rank with confidence.", "The gap depends on the order: in r²SCAN+U and on the same k-points, another state, with a net moment of 1.0 μB per formula unit, has a gap that is 0.17 eV narrower."]}, "run_times": {"this_property": ["The learned potential PET-OMat, first guess at the structure, which DFT may not use (18 atoms): 9 s on 4 vCPUs (AMD EPYC).", "The learned potential PET-OMat, screening and relaxations of candidate slabs, 3 runs (at most 96 atoms): from 2.6 min (1 face) to 8.4 min (12 faces) on 16 vCPUs (AMD EPYC), summing to 14 min.", "r²SCAN+U relaxation in a fixed cell, with its SCF unconverged (54 atoms, 6 k-points, spin-polarised, cell with vacuum, 2 steps): 29 min on 16 vCPUs (AMD EPYC).", "r²SCAN+U relaxation in a fixed cell, 2 runs (54 atoms, spin-polarised, cell with vacuum): 34 min (20 k-points, 6 steps) and 2.6 h (6 k-points, 24 steps) on 32 vCPUs (AMD EPYC).", "r²SCAN+U single point, 15 runs (spin-polarised): from 14 s (18 atoms, 42 k-points) to 5.8 min (54 atoms, 49 k-points, cell with vacuum) on 16 vCPUs (AMD EPYC), summing to 36 min.", "r²SCAN+U single point, 2 runs (18 atoms, spin-polarised): 28 s (45 k-points) and 32 s (36 k-points) on 4 vCPUs (AMD EPYC).", "r²SCAN+U relaxation in a fixed cell, 13 runs (spin-polarised): from 31 s (18 atoms, 36 k-points, 9 steps) to 11 min (108 atoms, 6 k-points, cell with vacuum, 13 steps) on 16 vCPUs, summing to 71 min.", "r²SCAN+U single point (54 atoms, 40 k-points, spin-polarised, cell with vacuum): 25 min on 32 vCPUs (AMD EPYC).", "r²SCAN+U single point with band energies, 2 runs (spin-polarised, cell with vacuum): 6.9 min (54 atoms, 49 k-points, bands at 20 k-points) and 10 min (108 atoms, 12 k-points, bands at 17 k-points) on 16 vCPUs (AMD EPYC).", "r²SCAN+U single point with band energies (18 atoms, 3×3×3 k-mesh, bands at 1 k-point, spin-polarised): 17 s on 4 vCPUs (AMD EPYC).", "HSE06 single point with band energies (18 atoms, 3×3×3 k-mesh, bands at 6 k-points, spin-polarised): 91 s on 16 vCPUs (Intel Xeon).", "HSE06 single point, unfinished (72 atoms, 6 k-points, spin-polarised, cell with vacuum): 6.3 h on 32 vCPUs (AMD EPYC).", "HSE06 single point (36 atoms, 9 k-points, spin-polarised, cell with vacuum): 57 min on 16 vCPUs (AMD EPYC).", "Together these used 375 vCPU-hours.", "These runs were for 4 cuts of its faces together."]}}